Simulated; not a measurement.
{"formula": "CsMnF3", "space_group": "Pm-3m", "property": "phonon spectrum", "method": {"name": "harmonic phonons by finite displacements in r²SCAN+U", "program": "The DFT code for the forces and phonopy 4.13 for the interpolation, with our own scripts for the force constants and sums", "known_error": "In our tests of r²SCAN on magnetic insulators, mostly with a U, the highest optical frequency at Γ, without any longitudinal shift, was typically 1% from the measured one and at worst 35% (17 crystals), and the entropy, which lacks the spins' part, up to 22% too low (4)."}, "notes": ["The force constants are from frozen waves at 10 distinct wavevectors, on a superlattice that is at least 17 Å across.", "The LO–TO splitting is from Born charges and ε∞ found by perturbation theory with PBEsol+U, on the crystal as relaxed in PBEsol+U, with a U of 3.9 eV on Mn, so the longitudinal modes and the highest frequency are less sure than the rest.", "The optical frequencies at Γ are without the shift of the longitudinal modes.", "The sums over the modes are given whether or not the crystal survives to each temperature, and leave out anharmonicity, thermal expansion and the spins' part.", "An instability between the calculated wavevectors could be missed, as could a weak one to a uniform strain.", "The Debye temperature is that of a Debye spectrum with the same mean frequency, and can lie far from the usual one, which rests on the sound waves.", "The dispersion's lines are in the reciprocal axes of the conventional cell, and run from Γ up to the wave that doubles the primitive cell. A point with * is interpolated, which is least sure for the lowest branches, and can make a real mode imaginary. At ζ = 0 the longitudinal modes have their shift for that direction.", "The remaining notes are on the crystal's structure and ground state.", "In our tests on five chlorides and bromides, the gap in r²SCAN with a U was up to 1.5 eV too narrow. We have tested no fluoride, whose gap may be several eV too narrow.", "r²SCAN+U can choose the wrong magnetic order, or give one to a crystal that really has none."], "structure": {"cell": {"a": 4.333}, "sites": [["Cs", "1a", 0, 0, 0], ["Mn", "1b", 0.5, 0.5, 0.5], ["F", "3c", 0, 0.5, 0.5]], "relaxed_in": "r²SCAN+U (U = 1.7 eV on Mn)", "starting_structure": "a calculated one from the Materials Cloud three-dimensional crystals database, as copied in the data set Massive Atomic Diversity"}, "values": {"has_imaginary_modes": false, "highest_frequency_cm-1": 434, "optical_frequencies_at_gamma_cm-1": [116, 116, 116, 177, 177, 177, 197, 197, 197, 309, 309, 309], "highest_longitudinal_frequency_at_gamma_cm-1": 395, "frequencies_at_zone_boundary_cm-1": {"X": [74, 74, 101, 105, 105, 176, 187, 187, 188, 196, 196, 306, 306, 308, 351], "M": [77, 77, 79, 126, 150, 178, 178, 193, 193, 218, 239, 239, 257, 301, 403], "R": [85, 85, 85, 145, 145, 145, 218, 218, 222, 222, 222, 223, 223, 223, 434]}, "dispersion_cm-1": {"(ζ, 0, 0)": {"ζ = 0": [0, 0, 0, 116, 116, 119, 177, 177, 177, 197, 197, 261, 309, 309, 395], "ζ = 1/8*": [25, 25, 43, 115, 115, 129, 178, 178, 178, 197, 197, 265, 309, 309, 392], "ζ = 1/4": [48, 48, 75, 113, 113, 151, 181, 181, 182, 197, 197, 275, 308, 308, 383], "ζ = 3/8*": [66, 66, 94, 108, 108, 170, 185, 185, 186, 196, 196, 293, 306, 306, 365], "ζ = 1/2": [74, 74, 101, 105, 105, 176, 187, 187, 188, 196, 196, 306, 306, 308, 351]}, "(ζ, ζ, 0)": {"ζ = 0": [0, 0, 0, 116, 116, 119, 177, 177, 177, 197, 197, 261, 309, 309, 395], "ζ = 1/8*": [32, 35, 60, 115, 125, 126, 175, 179, 183, 197, 201, 268, 299, 308, 395], "ζ = 1/4": [57, 63, 88, 114, 146, 150, 169, 185, 196, 197, 212, 272, 276, 306, 396], "ζ = 3/8*": [72, 77, 83, 120, 155, 169, 174, 191, 195, 217, 227, 240, 271, 303, 400], "ζ = 1/2": [77, 77, 79, 126, 150, 178, 178, 193, 193, 218, 239, 239, 257, 301, 403]}, "(ζ, ζ, ζ)": {"ζ = 0": [0, 0, 0, 116, 116, 119, 177, 177, 177, 197, 197, 261, 309, 309, 395], "ζ = 1/8*": [40, 40, 71, 123, 126, 126, 172, 183, 183, 201, 201, 270, 298, 298, 399], "ζ = 1/4": [69, 69, 85, 145, 145, 162, 164, 193, 193, 212, 212, 267, 270, 270, 413], "ζ = 3/8*": [82, 82, 84, 150, 150, 150, 205, 206, 206, 221, 221, 239, 239, 241, 429], "ζ = 1/2": [85, 85, 85, 145, 145, 145, 218, 218, 222, 222, 222, 223, 223, 223, 434]}}, "density_of_states": {"bin_width_cm-1": 25, "percent_of_modes": [0, 1, 7, 12, 4, 6, 13, 15, 13, 5, 6, 6, 3, 0, 0, 3, 3, 1]}, "mean_frequency_cm-1": 191, "mean_frequency_by_element_cm-1": {"Cs": 84, "Mn": 190, "F": 227}, "debye_temperature_of_the_mean_frequency_K": 366, "widest_gap_cm-1": 42, "branch_groups": [{"branches": 14, "range_cm-1": [0, 309], "kinetic_energy_percent": {"F": 58, "Cs": 21, "Mn": 21}}, {"branches": 1, "range_cm-1": [351, 434], "kinetic_energy_percent": {"F": 91}}], "zero_point_energy_meV_per_atom": 35.5, "vibrational_free_energy_meV_per_atom": {"50 K": 35, "100 K": 32, "200 K": 15, "298 K": -12, "600 K": -138, "1000 K": -364}, "vibrational_entropy_J_per_K_mol_atoms": {"50 K": 2.9, "100 K": 9.8, "200 K": 22.2, "298 K": 31.0, "600 K": 47.7, "1000 K": 60.3}, "isochoric_heat_capacity_J_per_K_mol_atoms": {"50 K": 6.0, "100 K": 14.2, "200 K": 21.0, "298 K": 23.0, "600 K": 24.4, "1000 K": 24.8}, "isochoric_specific_heat_at_298_K_J_per_g_K": 0.469, "mean_on_site_force_constant_N_per_m": {"Cs": 63, "Mn": 132, "F": 64}, "rms_displacement_along_one_axis_at_298_K_Å": {"Cs": 0.101, "Mn": 0.084, "F": 0.111}, "rms_displacement_along_one_axis_at_0_K_Å": {"Cs": 0.041, "Mn": 0.044, "F": 0.067}}, "ground_state": {"method": "r²SCAN+U", "program": "dft", "energy_above_hull_meV_per_atom": 0, "magnetic_order": "antiferromagnetic"}, "notes_on_the_results": {"notes": ["The zone's boundary is listed only where a wave doubles the cell. The softest mode there has 97% of its kinetic energy on Cs, and moves the atoms mostly across the wavevector. Cs moves furthest.", "The forces are those of its calculated antiferromagnetic order at 0 K."]}, "run_times": {"this_property": ["r²SCAN+U single point, 6 runs (10 atoms, 4×4×4 k-mesh, spin-polarised): 7 to 34 s each on 4 vCPUs (AMD EPYC), summing to 2.0 min.", "r²SCAN+U single point, 19 runs (spin-polarised): from 11 s (20 atoms, 32 k-points) to 22 s (40 atoms, 16 k-points) on 16 vCPUs (AMD EPYC), summing to 5.4 min.", "PBEsol+U single point, 2 runs (10 atoms, spin-polarised): 6 s (4×4×4 k-mesh) and 8 s (6×6×6 k-mesh) on 4 vCPUs (AMD EPYC).", "PBEsol+U relaxation (10 atoms, 4×4×4 k-mesh, spin-polarised, 5 steps): 10 s on 4 vCPUs (AMD EPYC).", "PBEsol+U single point with band energies, 2 runs (10 atoms, 6×6×6 k-mesh, spin-polarised): 7 s (bands at 12 k-points) and 12 s (bands at 32 k-points) on 4 vCPUs (AMD EPYC).", "PBEsol+U DFPT permittivity and Born charges with their ground state (10 atoms, 4×4×4 k-mesh, spin-polarised): 38 s on 4 vCPUs (AMD EPYC).", "phonopy, phonon spectrum and thermal properties from given force constants (5 atoms): 2 s on 4 vCPUs (AMD EPYC).", "phonopy, phonon density of states from given force constants (5 atoms): 3 s on 4 vCPUs (AMD EPYC).", "phonopy, phonon dispersion from given force constants (5 atoms): 2 s on 4 vCPUs (AMD EPYC).", "Together these used 1.7 vCPU-hours."]}}